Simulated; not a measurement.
{"formula": "ZnSnSb2", "space_group": "I-42d", "property": "doping limits", "method": {"name": "r²SCAN+rVV10 supercells of the charged native defects, at one k-point, corrected for their size, and set against HSE06's band edges", "program": "VASP 6.6.1, with our DFT code for the band edges and the permittivity, and pydefect 0.10.1 for the correction", "known_error": "Where two crystals' limits differed by 0.75 eV or more, the one with the lower value had reached the higher measured carrier density in 26 of 26 p-type pairs, mostly against three oxides, and 36 of 47 n-type ones, and in wide gaps the limits can be too hopeful by 0.7 eV or more."}, "notes": ["A limit is the Fermi level at which the first of these native defects costs nothing, and says nothing of whether a dopant dissolves or is shallow.", "The remaining notes are on the crystal's structure and ground state.", "With spin–orbit coupling a gap in r²SCAN+rVV10 is usually too narrow, so it needn't be nearer the real one than the gap without."], "caution": "The crystal's structure or ground state is in some doubt; see the notes after the results.", "values": {"host_band_gap_eV": 0.57, "p_type_limit_above_valence_band_eV": -0.4, "n_type_limit_below_conduction_band_eV": -0.01, "growth_for_these_limits": "the best for each doping"}, "structure": {"cell": {"a": 6.277, "c": 12.607}, "sites": [["Zn", "4a", 0, 0, 0], ["Sn", "4b", 0, 0, 0.5], ["Sb", "8d", 0.2234, 0.25, 0.125]], "relaxed_in": "r²SCAN+rVV10", "starting_structure": "a calculated one from the Materials Project"}, "ground_state": {"method": "r²SCAN+rVV10", "program": "our DFT code", "energy_above_hull_meV_per_atom": 0, "magnetic_order": "none"}, "notes_on_the_results": {"notes": ["The limits are from vacancies of Zn, Sn and Sb; interstitial Zn, Sn and Sb; the antisites Sb on Zn, Sb on Sn, Zn on Sb, Sn on Zn, Zn on Sn and Sn on Sb. Net charges are in brackets, with any spin. With its electrons paired, each is taken at its usual charges, or, if it has none, at growing charges of both signs, up to one that is too great for it, and beyond 4 only as far as its ions' full charges lead. Unpaired electrons are tried where one of those states has a level for them. A listed state needn't be the defect's stable one anywhere in the gap, and at a high charge may include carriers that the host traps beside it. The supercell has 48 atoms, and its images lie 11.8 Å apart. There, at one mean-value k-point, away from Γ, VASP relaxed 62 defect structures with PBEsol, and then, with r²SCAN+rVV10, each defect's best at each charge that it held. A relaxation stops, often at its first step in the second functional, once it is predicted to gain under 4 meV more in the first or 8 meV in the second, and that gain is counted. One that runs out of steps may have up to 50 meV left. The size correction (after Kumagai and Oba) uses a static permittivity of 15.2 to 15.4 by axis, from our DFT code's perturbation theory with r²SCAN. That functional gives this crystal a direct gap of only 0.26 eV, so the permittivity is a rough one, from a coarse k-mesh that avoids the points of high symmetry.", "Aligned by the mean electrostatic potential, HSE06's valence-band top lies 0.15 eV below r²SCAN+rVV10's, and its conduction-band bottom 0.19 eV above r²SCAN+rVV10's, whose gap is 0.24 eV with the supercell's settings. Spin–orbit coupling is left out, and may narrow that gap by up to a few tenths of an eV. The chemical potentials are bounded by the crystal's competing phases, calculated in our DFT code with r²SCAN+rVV10 at 0 K. Any lower form of its own formula is ignored.", "p-type limit: −0.40 eV, counted from the valence-band top into the gap, and so inside the band. Only with the Fermi level there would Sn on Zn (2+) cost nothing. This is in the growth that favours p-type doping most, with chemical potentials, counted from the elements at 0 K, of 0.00 eV for Zn, −0.11 eV for Sn and −0.11 eV for Sb, in equilibrium with elemental Zn and solid ZnSb from the Materials Project.", "In that growth, with the Fermi level at the valence-band top, the formation energies, in the order in which the donors would pin it, are 0.80 eV for Sn on Zn (2+), 0.58 eV for Sb on Sn (+), 2.07 eV for Sb on Zn (3+), 1.79 eV for Sb on Zn (2+, spin 1/2), 1.84 eV for interstitial Zn (2+), 1.96 eV for interstitial Sn (2+), 3.02 eV for interstitial Sb (3+), 1.34 eV for Sn on Zn (+, spin 1/2), 1.41 eV for interstitial Zn (+, spin 1/2), 3.14 eV for interstitial Sb (2+, spin 1/2), 1.87 eV for Zn on Sb (+), 2.20 eV for Sb on Zn (+), 2.29 eV for the Sb vacancy (+) and 2.62 eV for interstitial Sb (+). Where a defect costs more at a greater charge, by these energies it never takes that charge with the Fermi level in the gap. Sn on Zn (2+) has 4 Sb at 2.84 Å, where Zn had 4 Sb at 2.63 Å.", "n-type limit: −0.01 eV, counted from the conduction-band bottom into the gap, and so inside the band. Only with the Fermi level there would Zn on Sn (2−) cost nothing. By HSE06's edges that is too near the edge to tell whether n-type doping is hindered. This is in the growth that favours n-type doping most, with chemical potentials, counted from the elements at 0 K, of −0.32 eV for Zn, −0.02 eV for Sn and 0.00 eV for Sb, in equilibrium with elemental Sb and solid SnSb from the Materials Project.", "In that growth, with the Fermi level at the conduction-band bottom, the formation energies, in the order in which the acceptors would pin it, are 0.02 eV for Zn on Sn (2−), 0.40 eV for the Zn vacancy (2−), 0.26 eV for Sn on Sb (−), 2.06 eV for the Sn vacancy (4−), 1.79 eV for the Sn vacancy (3−, spin 1/2), 0.63 eV for Zn on Sn (−, spin 1/2), 2.36 eV for the Sb vacancy (3−), 2.56 eV for Zn on Sb (3−), 2.68 eV for interstitial Sb (3−), 1.87 eV for the Sb vacancy (2−, spin 1/2), 1.92 eV for Zn on Sb (2−, spin 1/2), 0.98 eV for the Zn vacancy (−, spin 1/2), 2.03 eV for the Sn vacancy (2−, spin 1), 2.54 eV for interstitial Sb (2−, spin 1/2), 1.27 eV for the Sb vacancy (−), 1.58 eV for Zn on Sb (−), 2.42 eV for interstitial Sb (−) and 2.62 eV for the Sn vacancy (−, spin 1/2). Where a defect costs more at a greater charge, by these energies it never takes that charge with the Fermi level in the gap. Zn on Sn (2−) has 4 Sb at 2.62 Å, where Sn had 4 Sb at 2.82 Å.", "The Sb vacancy (3+), the Sb vacancy (2+), interstitial Sn (4+), interstitial Sn (3+), Zn on Sb (3+) and Zn on Sb (2+) are left out, since each doesn't hold that charge here, and takes electrons from the valence band or from distant atoms. Whether a defect holds a charge was tested only in PBEsol or r²SCAN, so a state that is left out might be held with the Fermi level between r²SCAN's band edge and HSE06's. The p-type limit lies beyond r²SCAN's own band edge, so such a state could pin the Fermi level sooner. A hole or an electron in a wide orbital that is made of a band's own states is taken to move with that band's edge from r²SCAN to HSE06. The formation energies above include that change, which is 0.30 eV for the Sb vacancy (+), 0.19 eV for interstitial Sb (2+, spin 1/2), 0.30 eV for interstitial Zn (2+), 0.37 eV for Sb on Zn (+), 0.30 eV for Zn on Sb (+), 0.19 eV for Sn on Zn (+, spin 1/2), 0.37 eV for the Sb vacancy (3−), 0.19 eV for the Sb vacancy (2−, spin 1/2), 0.15 eV for the Zn vacancy (−, spin 1/2), 0.15 eV for the Sn vacancy (2−, spin 1), 0.46 eV for the Sn vacancy (−, spin 1/2), 0.37 eV for Zn on Sb (3−), 0.19 eV for Zn on Sb (2−, spin 1/2) and 0.15 eV for Zn on Sn (−, spin 1/2).", "The remaining notes are on the crystal's structure and ground state.", "In r²SCAN+rVV10, a gap as narrow as this crystal's is often half the real one, or less."]}, "run_times": {"this_property": ["Our DFT code, r²SCAN single point, 2 runs (8 atoms): 7 s (36 k-points) and 10 s (147 k-points) on 4 vCPUs (AMD EPYC).", "Our DFT code, r²SCAN single point with band energies, 5 runs (8 atoms): from 10 s (75 k-points, bands at 4 k-points) to 23 s (5×5×5 k-mesh, bands at 61 k-points) on 4 vCPUs (AMD EPYC), summing to 68 s.", "Our DFT code, HSE06 single point with band energies, 2 runs (8 atoms, 75 k-points, bands at 3 k-points): 73 s to 1.9 min each on 16 vCPUs (AMD EPYC).", "Our DFT code, r²SCAN DFPT permittivity and Born charges with their ground state (8 atoms, 32 k-points): 4.1 min on 4 vCPUs (AMD EPYC).", "Our DFT code, r²SCAN DFPT Γ-point phonons with their ground state (8 atoms, 32 k-points): 21 min on 4 vCPUs (AMD EPYC).", "pydefect, finite-size charge corrections, 96 runs: 1 to 3 s each on 4 vCPUs, summing to 3.2 min.", "Its runs, timed or not, include those on the perfect crystal, and any on an element, but not those behind its hull of competing phases."]}}